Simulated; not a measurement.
{"formula": "LaGa2", "space_group": "P6/mmm", "property": "Bader charges", "method": {"name": "r²SCAN, with Bader's analysis of the density", "program": "our DFT code", "known_error": "In our tests on over 100 crystals, our DFT code's and VASP's mean charges of an element differed by 0.01 e in the median, and by about 0.3 e at most, in perchlorates, where our DFT code's match a calculation with all the electrons."}, "notes": ["A Bader charge is not an oxidation state: in a salt it's usually smaller, and in an alloy it also counts how the atoms share the space.", "Our own script averages the atoms' charges, and gives any maximum of the density on a bond between two like atoms of a non-metal or metalloid to those atoms.", "Electrons between the atoms, as in an electride, count as an atom's unless the density has a maximum there."], "values": {"mean_charges_e": {"La": 1.47, "Ga": -0.73}, "mean_basin_volumes_Å3": {"La": 24.3, "Ga": 23.7}}, "structure": {"cell": {"a": 4.296, "c": 4.49}, "sites": [["La", "1a", 0, 0, 0], ["Ga", "2d", "1/3", "2/3", 0.5]], "relaxed_in": "r²SCAN", "starting_structure": "a measured one from the Crystallography Open Database"}, "ground_state": {"method": "r²SCAN", "program": "our DFT code", "energy_above_hull_meV_per_atom": 0, "magnetic_order": "none"}, "run_times": {"this_property": ["Our DFT code, r²SCAN single point with Bader charges (3 atoms, 3,840 k-points): 16 s on 4 vCPUs (Intel Xeon)."]}}